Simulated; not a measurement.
{"subject": "Diffusion of one In adatom at a close-packed step of Cu(100)", "series": ["Adatoms at a close-packed step of Cu(100), in which the adatom changes", "In adatoms at a close-packed step of metals' fcc (100) faces, in which the substrate's metal changes"], "substrate": "The cell has Cu₈₀ and one adatom, in 10.07 × 11.54 Å at 84°, and is 22.9 Å high. It was cut from the fcc crystal (a = 3.561 Å in r²SCAN+rVV10), with close-packed rows along x, and its lowest 40 atoms are held. The slab is the vicinal (9 1 1) face, whose straight steps have no kinks and lie only four or five rows apart. The clean slab was relaxed in each semilocal method, also from one random shake, which found nothing lower by over 0.02 eV. No other reconstruction was tried, whatever the real face does.", "method": {"r²SCAN+rVV10": "Plane-wave PAW in the DFT code, with a cutoff of 450 eV (the middle of a smooth one), 3 × 3 k-points centred on Γ, Gaussian smearing of 0.15 eV extrapolated to zero, and a dipole correction. Sites and saddles were run without spin, unless a test of each found a lower magnetic state. Each site and saddle is converged to 0.03 eV/Å on DFT's own forces, and each saddle's DFT curvature along its path is negative or nearly zero, unless a doubt says otherwise. Forces had an SCF tolerance of 1e-6 eV an atom, which is looser than the default. Each energy had the default, and the program's search for lower electronic states.", "PBEsol": "Converged in the same way at its own lattice constant (+0.1%), with a cutoff of 420 eV. Its points began at r²SCAN+rVV10's, and it had no search of its own for other sites or paths.", "RPBE": "Converged in the same way at its own lattice constant (+3.2%), with a cutoff of 420 eV. Its points began at r²SCAN+rVV10's, and it had no search of its own for other sites or paths.", "search": "The learned potential PET-MAD-S v1.6.0, corrected to this case's 21 r²SCAN+rVV10 points, proposed the structures. From 19 unlike places it found 4 sites and traced 6 paths between sites, and 1 exchange with one surface atom, of which DFT followed the lowest if it came within about 0.6 eV of the hops. Every energy here is DFT's, but which sites a saddle joins, and the stability of each point in other directions, rest on that corrected potential.", "left_out": "The energies have no zero-point or thermal part, and no spin–orbit coupling. The cell is neutral, and the surface has no defects but those named."}, "known_errors": ["Against 5 measured barriers along steps, r²SCAN+rVV10's median error is 35% (0.27 eV), and against 10 measured Ehrlich–Schwoebel barriers it is 0.15 eV (120% of their mean size), with 0.68 eV the worst. PBEsol's are 39% and 136%, and RPBE's 30% and 98%. Always guessing the median measured value would err by 18% and 0.05 eV (44%), so both miss our marks. It was noticed afterwards that one measured descent probably counts from a trap at the step's brink. Counted so, r²SCAN+rVV10's median error falls to 0.10 eV (85%), which still misses. Real steps have kinks, at which descent can be easier. On flat faces, mostly of metals, r²SCAN+rVV10's barriers have a median error of 26% against 87 measurements, which misses our mark of 20%.", "Against 26 measured adsorption energies of metal atoms, nearly all on metals, r²SCAN+rVV10's median error is 26% (0.53 eV; always guessing the measured median gives 15%), and it binds too strongly in 21. That misses our mark of 10%.", "A harder search from other starts, begun on another potential, was made for 7 random cases of this sort (1 slower one had not ended, and may do worse). It changed none of 27 barriers by over 0.03 eV, and 1 more had a value in only one of the searches. Rearranged structures are only met by chance, and it met one over 0.1 eV below the usual search's lowest in none of those cases.", "In 4 random cases at steps, one more layer with a finer k-mesh and more vacuum changed barriers by a mean of 0.02 eV (4% of their mean size) and at most 0.05 eV, and adsorption energies by a mean of 0.01 eV (1% or less of their mean size) and at most 0.01 eV. It changed one case's Ehrlich–Schwoebel barriers by more, from +0.09 to -0.06 eV by a hop, and from -0.07 to -0.16 by exchange. Wider terraces weren't tried. "], "meanings": "An adsorption energy is from the clean slab and the free atom, and is negative where the atom binds. The terrace's hop runs along the step, between the first and second rows behind the edge's own. A barrier for descending counts from the lowest site at the brink, or from the terrace's if the brink has none. An Ehrlich–Schwoebel barrier is the descent's saddle less that of the terrace's hop. In an exchange the adatom takes the place of an atom of the edge, and pushes it out to the step's foot. Exchange on the terrace and along the foot isn't covered, though on some (100) faces it is the terrace's easier move.", "energies_eV": {"barrier for hopping on the terrace": {"r²SCAN+rVV10": 0.268, "PBEsol": 0.271, "RPBE": 0.181}, "barrier for hopping along the step's foot": {"r²SCAN+rVV10": 0.179, "PBEsol": 0.179, "RPBE": 0.12}, "barrier for descending by a hop": {"r²SCAN+rVV10": 0.434, "PBEsol": 0.445, "RPBE": 0.31}, "Ehrlich–Schwoebel barrier, by a hop": {"r²SCAN+rVV10": 0.231, "PBEsol": 0.223, "RPBE": 0.157}, "barrier for descending by exchange": {"r²SCAN+rVV10": 0.555, "PBEsol": 0.58, "RPBE": 0.495}, "Ehrlich–Schwoebel barrier, by exchange": {"r²SCAN+rVV10": 0.352, "PBEsol": 0.357, "RPBE": 0.342}, "energy at the step's foot, from the terrace": {"r²SCAN+rVV10": -0.402, "PBEsol": -0.387, "RPBE": -0.265}, "adsorption energy at the step's foot": {"r²SCAN+rVV10": -3.471, "PBEsol": -3.467, "RPBE": -2.507}}, "agreement_between_methods": ["The barrier for hopping along the step's foot spans 0.059 eV among these 3 methods, or 37% of their mean size.", "The adsorption energy at the step's foot spans 0.964 eV among these 3 methods, or 31% of their mean size.", "Of descent by a hop and descent by exchange, descent by a hop is lower in r²SCAN+rVV10, PBEsol and RPBE.", "They agree on the sign of each energy that more than one of them gives."], "rates_per_second": {"about": "At 25, 100, 250 and 400 °C, for crossing one copy of that saddle from the site that its barrier counts from, by transition-state theory with no tunnelling or recrossing. Every method takes r²SCAN+rVV10's prefactors, which treat the adatom alone, on a held slab, as a quantum harmonic oscillator. The prefactors haven't been checked against measurements, and an error of 0.1 eV in a barrier changes a rate 49-fold at 25 °C and 5.6-fold at 400 °C.", "hopping on the terrace": {"prefactor": "2.1e12, 2.1e12, 2.1e12, 2.1e12 (from vibrations of 1.8, 1.9 and 3.1 THz at the site, and 1.6 and 3.3 THz across the saddle)", "r²SCAN+rVV10": "6.1e7, 5.0e8, 5.4e9, 2.0e10", "PBEsol": "5.5e7, 4.6e8, 5.1e9, 1.9e10", "RPBE": "1.8e9, 7.5e9, 3.8e10, 9.2e10", "fastest_over_slowest": "33, 16, 7.4, 4.7"}, "hopping along the step's foot": {"prefactor": "1.8e12, 1.8e12, 1.8e12, 1.8e12 (from vibrations of 1.6, 2.9 and 3.1 THz at the site, and 2.5 and 3.2 THz across the saddle)", "note": "The barrier is under 3 kT from 250 °C in RPBE. The motion is then no longer by separate hops, and the rate is only a scale.", "r²SCAN+rVV10": "1.7e9, 7.0e9, 3.4e10, 8.3e10", "PBEsol": "1.7e9, 7.0e9, 3.4e10, 8.3e10", "RPBE": "1.7e10, 4.4e10, 1.3e11, 2.3e11", "fastest_over_slowest": "9.9, 6.3, 3.7, 2.8"}, "descending by a hop": {"prefactor": "2.0e12, 2.0e12, 2.0e12, 2.0e12 (from vibrations of 1.8, 1.8 and 3.1 THz at the site, and 1.5 and 3.4 THz across the saddle)", "r²SCAN+rVV10": "9.2e4, 2.7e6, 1.3e8, 1.1e9", "PBEsol": "6.0e4, 2.0e6, 1.0e8, 9.3e8", "RPBE": "1.2e7, 1.3e8, 2.1e9, 9.5e9", "fastest_over_slowest": "1.9e2, 67, 20, 10"}, "descending by exchange": {"prefactor": "2.1e12, 2.1e12, 2.1e12, 2.1e12 (assumed to be that for hopping on the terrace, so these rates may be tenfold off or more)", "r²SCAN+rVV10": "8.7e2, 6.6e4, 9.4e6, 1.5e8", "PBEsol": "3.3e2, 3.1e4, 5.4e6, 9.4e7", "RPBE": "8.9e3, 4.3e5, 3.5e7, 4.1e8", "fastest_over_slowest": "27, 14, 6.6, 4.3"}}, "sites_and_saddles_in_r²SCAN+rVV10": {"terrace site": {"nearest_neighbours_A": "2 Cu at 2.66, 1 Cu at 2.68, 1 Cu at 2.69", "distance_beyond_the_edge's_row_A": -3.77, "height_over_the_edge's_row_A": 2.04, "most_displaced_atom_of_the_slab": "Cu, by 0.04 Å", "adatom's_Bader_charge_e": 0.32, "adatom's_Hirshfeld_moment_muB": 0.0, "change_in_the_work_function_eV": -0.15, "atoms_around_the_adatom_A": "In 0.00 0.00 0.00; Cu -1.28 -0.92 -2.14; Cu 1.28 -0.92 -2.14; Cu 1.28 1.59 -1.75; Cu -1.28 1.59 -1.75; Cu 0.00 0.62 -3.69"}, "saddle on the terrace": {"energy_over_the_terrace_site_eV": 0.268, "nearest_neighbours_A": "1 Cu at 2.57, 1 Cu at 2.60", "distance_beyond_the_edge's_row_A": -3.78, "height_over_the_edge's_row_A": 2.26, "most_displaced_atom_of_the_slab": "Cu, by 0.05 Å", "adatom's_Bader_charge_e": 0.36, "adatom's_Hirshfeld_moment_muB": 0.0, "change_in_the_work_function_eV": -0.23, "adatom's_rough_share_of_the_motion_along_the_path": 0.98, "atoms_around_the_adatom_A": "In 0.00 0.00 0.00; Cu 0.00 -0.87 -2.41; Cu 0.00 1.64 -2.01; Cu -2.50 -0.86 -2.34; Cu 2.50 -0.86 -2.34; Cu 2.50 1.61 -1.96; Cu -2.50 1.61 -1.96; Cu -1.27 0.66 -3.90; Cu 1.27 0.66 -3.91"}, "site at the brink": {"energy_over_the_terrace_site_eV": 0.065, "nearest_neighbours_A": "2 Cu at 2.67, 1 Cu at 2.69, 1 Cu at 2.70", "distance_beyond_the_edge's_row_A": -1.24, "height_over_the_edge's_row_A": 2.04, "most_displaced_atom_of_the_slab": "Cu, by 0.04 Å", "adatom's_Bader_charge_e": 0.31, "adatom's_Hirshfeld_moment_muB": 0.0, "change_in_the_work_function_eV": -0.11, "atoms_around_the_adatom_A": "In 0.00 0.00 0.00; Cu -1.28 -0.96 -2.14; Cu 1.28 -0.96 -2.14; Cu 1.27 1.55 -1.80; Cu -1.27 1.55 -1.80; Cu 0.00 0.61 -3.69"}, "saddle of the descent by a hop": {"energy_over_the_terrace_site_eV": 0.499, "nearest_neighbours_A": "1 Cu at 2.57, 1 Cu at 2.58", "distance_beyond_the_edge's_row_A": 0.69, "height_over_the_edge's_row_A": 2.11, "most_displaced_atom_of_the_slab": "Cu, by 0.03 Å", "adatom's_Bader_charge_e": 0.39, "adatom's_Hirshfeld_moment_muB": 0.0, "change_in_the_work_function_eV": -0.34, "adatom's_rough_share_of_the_motion_along_the_path": 0.99, "atoms_around_the_adatom_A": "In 0.00 0.00 0.00; Cu -1.27 -0.36 -2.21; Cu 1.27 -0.36 -2.21; Cu 0.00 1.25 -3.58; Cu -1.26 -2.82 -2.51; Cu 1.26 -2.82 -2.51"}, "saddle of the descent by exchange": {"energy_over_the_terrace_site_eV": 0.619, "nearest_neighbours_A": "1 Cu at 2.51, 1 Cu at 2.52, 1 Cu at 2.67, 1 Cu at 2.88", "distance_beyond_the_edge's_row_A": -0.86, "height_over_the_edge's_row_A": 1.63, "most_displaced_atom_of_the_slab": "Cu, by 1.20 Å, with its neighbours 1 Cu at 2.34, 1 Cu at 2.36, 1 In at 2.52, 1 Cu at 2.64, 1 Cu at 2.71 Å", "adatom's_Bader_charge_e": 0.29, "adatom's_Hirshfeld_moment_muB": 0.0, "change_in_the_work_function_eV": -0.09, "adatom's_rough_share_of_the_motion_along_the_path": 0.41, "atoms_around_the_adatom_A": "In 0.00 0.00 0.00; Cu -0.67 -1.58 -1.83; Cu -0.59 2.22 -1.04; Cu 1.90 1.22 -1.43; Cu 1.86 -1.33 -1.75; Cu 0.64 0.16 -3.30; Cu -2.97 1.15 -1.42; Cu -1.82 0.16 -3.30; Cu -3.12 -1.34 -1.79; Cu 0.69 2.67 -2.97"}, "site at the step's foot": {"energy_over_the_terrace_site_eV": -0.402, "nearest_neighbours_A": "1 Cu at 2.66, 2 Cu at 2.68, 2 Cu at 2.72", "distance_beyond_the_edge's_row_A": 2.62, "height_over_the_edge's_row_A": 0.34, "most_displaced_atom_of_the_slab": "Cu, by 0.06 Å", "adatom's_Bader_charge_e": 0.32, "adatom's_Hirshfeld_moment_muB": 0.0, "change_in_the_work_function_eV": -0.09, "atoms_around_the_adatom_A": "In 0.00 0.00 0.00; Cu 0.00 -2.56 -0.70; Cu 1.27 1.53 -1.79; Cu -1.27 1.54 -1.79; Cu -1.29 -0.97 -2.18; Cu 1.29 -0.97 -2.18; Cu 2.51 -2.53 -0.72; Cu -2.51 -2.52 -0.72; Cu 0.00 0.53 -3.74"}, "saddle along the step's foot": {"energy_over_the_terrace_site_eV": -0.223, "nearest_neighbours_A": "1 Cu at 2.59, 1 Cu at 2.62, 1 Cu at 2.80, 1 Cu at 2.81", "distance_beyond_the_edge's_row_A": 2.49, "height_over_the_edge's_row_A": 0.54, "most_displaced_atom_of_the_slab": "Cu, by 0.14 Å", "adatom's_Bader_charge_e": 0.33, "adatom's_Hirshfeld_moment_muB": 0.0, "change_in_the_work_function_eV": -0.09, "adatom's_rough_share_of_the_motion_along_the_path": 0.97, "atoms_around_the_adatom_A": "In 0.00 0.00 0.00; Cu 0.01 -0.83 -2.46; Cu 0.01 1.70 -1.99; Cu -1.24 -2.35 -0.89; Cu 1.25 -2.35 -0.89; Cu -2.52 -0.78 -2.32; Cu 2.53 -0.78 -2.32; Cu -2.50 1.68 -1.98; Cu 2.51 1.68 -1.98; Cu -1.26 0.70 -3.93; Cu 1.27 0.70 -3.93"}}, "clean_surface": {"work_function_eV": {"r²SCAN+rVV10": 4.56, "PBEsol": 4.6, "RPBE": 4.28}}, "free_atom": {"moment_muB": {"r²SCAN+rVV10": 1.0, "PBEsol": 1.0, "RPBE": 1.0}}, "run_times": ["r²SCAN+rVV10 relaxation of a bulk metal in the DFT code (1 atoms): 8 s on 8 vCPUs (AMD EPYC).", "r²SCAN+rVV10 relaxation of a clean slab (80 atoms): 394 s on 16 vCPUs (AMD EPYC).", "search for sites and paths on the learned potential PET-MAD-S v1.6.0 (81 atoms): 477 s on 8 vCPUs (AMD EPYC).", "r²SCAN+rVV10 single points that steer the search in the DFT code, 3 runs (81 atoms): 16 to 23 s each on one H100.", "search for sites and paths on the learned potential PET-MAD-S v1.6.0, corrected to the DFT points so far, 3 runs (81 atoms): 132 to 487 s each on 8 vCPUs (AMD EPYC, Intel Xeon).", "r²SCAN+rVV10 points that settle a minimum, and its search for lower states, in the DFT code, 3 runs (81 atoms): 37 to 40 s each on one H100.", "r²SCAN+rVV10 points that settle a saddle, and its search for lower states, in the DFT code, 4 runs (81 atoms): 47 to 61 s each on one H100.", "r²SCAN+rVV10 single point of a clean slab, with the search for lower states, in the DFT code (80 atoms): 399 s on 16 vCPUs (AMD EPYC).", "r²SCAN+rVV10 states of a free atom in the DFT code (1 atoms): 169 s on 8 vCPUs (AMD EPYC).", "r²SCAN+rVV10 single points for the adatom's vibrations in the DFT code, 6 runs (81 atoms): 22 to 32 s each on one H100.", "PBEsol relaxation of a bulk metal in the DFT code (1 atoms): 7 s on 8 vCPUs (AMD EPYC).", "PBEsol relaxation of a clean slab, 2 runs (80 atoms): 33 to 232 s each on 16 vCPUs (AMD EPYC).", "PBEsol single point of a clean slab, with the search for lower states, in the DFT code (80 atoms): 256 s on 16 vCPUs (AMD EPYC).", "PBEsol states of a free atom in the DFT code (1 atoms): 49 s on 8 vCPUs (AMD EPYC).", "PBEsol points that settle a minimum, and its search for lower states, in the DFT code, 3 runs (81 atoms): 28 to 35 s each on one H100.", "PBEsol points that settle a saddle, and its search for lower states, in the DFT code, 4 runs (81 atoms): 33 to 39 s each on one H100.", "RPBE relaxation of a bulk metal in the DFT code (1 atoms): 6 s on 8 vCPUs (AMD EPYC).", "RPBE relaxation of a clean slab, 2 runs (80 atoms): 34 to 230 s each on 16 vCPUs (AMD EPYC).", "RPBE single point of a clean slab, with the search for lower states, in the DFT code (80 atoms): 323 s on 16 vCPUs (AMD EPYC).", "RPBE states of a free atom in the DFT code (1 atoms): 86 s on 8 vCPUs (AMD EPYC).", "RPBE points that settle a minimum, and its search for lower states, in the DFT code, 3 runs (81 atoms): 30 to 38 s each on one H100.", "RPBE points that settle a saddle, and its search for lower states, in the DFT code, 4 runs (81 atoms): 36 to 49 s each on one H100."]}